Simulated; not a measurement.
{"formula": "CaRh6Ge3Sb", "space_group": "P-6m2", "property": "electric field gradients and quadrupole couplings", "method": {"name": "r²SCAN", "program": "dft", "known_error": "In our tests on 74 crystals, 83 quadrupole couplings of various elements lay typically 10% from the measured ones, and within 25% four times in five, though small ones can be far off."}, "notes": ["The gradients are for atoms at rest. Vzz is the tensor's principal value of largest size. A coupling is the size of eQVzz/h, for the isotope's tabulated quadrupole moment Q (Stone, IAEA, INDC(NDS)-0833, 2021). A site's number counts its element's sites in the structure's order.", "Spin–orbit coupling is left out, which can move the gradients at and beside Sb. In our tests it moved some heavy elements' by next to nothing, and Bi's in Bi₂Se₃ by over half."], "caution": "Some of these results are doubtful; see the notes after them.", "values": {"sites": {"Ca": {"Vzz_1e21_V_per_m2": -1.73, "asymmetry": 0.0, "isotope": "43Ca", "quadrupole_coupling_size_MHz": 1.71, "highest_NQR_line_MHz": 0.366}, "Rh1": {"Vzz_1e21_V_per_m2": 2.82, "asymmetry": 0.88}, "Rh2": {"Vzz_1e21_V_per_m2": -4.75, "asymmetry": 0.76}, "Ge": {"Vzz_1e21_V_per_m2": 7.88, "asymmetry": 0.57, "isotope": "73Ge", "quadrupole_coupling_size_MHz": 37.3, "highest_NQR_line_MHz": 6.06}, "Sb": {"Vzz_1e21_V_per_m2": 4.58, "asymmetry": 0.0, "Vzz_axis": "along c", "isotope": "121Sb", "quadrupole_coupling_size_MHz": 60.2, "highest_NQR_line_MHz": 18.0}}}, "structure": {"cell": {"a": 7.306, "c": 3.84}, "sites": [["Ca", "1a", 0, 0, 0], ["Rh", "3j", 0.5378, 0.4622, 0], ["Rh", "3k", 0.1927, 0.8073, 0.5], ["Ge", "3k", 0.8026, 0.1974, 0.5], ["Sb", "1c", "1/3", "2/3", 0]], "relaxed_in": "r²SCAN", "starting_structure": "a calculated one, made by putting other elements into a structure from the Materials Project or the Crystallography Open Database and relaxing it with the learned potential PET-OMat"}, "ground_state": {"method": "r²SCAN", "program": "dft", "energy_above_hull_meV_per_atom": 22, "magnetic_order": "none"}, "notes_on_the_results": {"notes": ["By Löwdin's projections, Sb's p orbital along the axis of Vzz holds 1.02 electrons, and the two across it 1.09 each on average. These counts move charge from anions to cations, so they compare only between sites with like neighbours, and to about 0.03 electron. In our tests an imbalance of under 0.2 electron followed the gradient poorly.", "At Ca, Rh1, Rh2 and Ge, a coarser mesh of k-points may change the gradient by up to a quarter, or by 0.04 × 10²¹ V/m² where it is small.", "Where the asymmetry is near 1, Vzz's sign and axis say little."]}, "run_times": {"this_property": ["r²SCAN single point with electric field gradients (11 atoms, 1,377 k-points): 18 s on 16 vCPUs (AMD EPYC).", "r²SCAN single point with electric field gradients (11 atoms, 637 k-points): 35 s on 4 vCPUs (AMD EPYC).", "r²SCAN single point (11 atoms, 637 k-points): 44 s on 4 vCPUs (AMD EPYC).", "Together these used 10 vCPU-minutes."]}}